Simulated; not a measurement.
{"formula": "TaAs2", "space_group": "C2/m", "property": "phonon spectrum", "method": {"name": "harmonic phonons by finite displacements in r²SCAN", "program": "The DFT code for the forces and phonopy 4.13 for the interpolation, with our own scripts for the force constants and sums", "known_error": "In our tests on crystals that r²SCAN makes metals without moments, the entropy at 298 K was typically 2% from the measured one and at worst 13% too low (13 crystals), the highest optical frequency at Γ, without any longitudinal shift, typically 4% and at worst 14% (14), and the zone's boundary wasn't tested."}, "notes": ["The force constants are from frozen waves at 12 distinct wavevectors, on a superlattice that is at least 13 Å across.", "The electrons are smeared by 0.15 eV, which weakens any anomaly that comes from the Fermi surface.", "The sums over the modes are given whether or not the crystal survives to each temperature, and leave out anharmonicity, thermal expansion and the electrons' part.", "The k-points can move a metal's low modes far: in our tests a denser mesh raised one by half in one metal, and made a large imaginary one real in another.", "An instability that the Fermi surface causes between the calculated wavevectors could be missed, as could a weak one to a uniform strain.", "The Debye temperature is that of a Debye spectrum with the same mean frequency, and can lie far from the usual one, which rests on the sound waves.", "The dispersion's lines are in the reciprocal axes of the conventional cell, and run from Γ up to the wave that doubles the primitive cell. A point with * is interpolated, which is least sure for the lowest branches, and can make a real mode imaginary.", "Wavevectors q are in the reciprocal axes of the conventional cell.", "The values leave out spin–orbit coupling."], "caution": "Some of these results are doubtful; see the notes after them.", "values": {"has_imaginary_modes": false, "highest_frequency_cm-1": 277, "optical_frequencies_at_gamma_cm-1": [129, 132, 137, 148, 166, 173, 179, 195, 203, 204, 222, 236, 255, 256, 275], "frequencies_at_zone_boundary_cm-1": {"q = (0, 0, 1/2)": [68, 76, 82, 92, 110, 127, 159, 160, 176, 178, 199, 200, 202, 226, 238, 256, 257, 272], "q = (1, 0, 1/2)": [80, 86, 126, 135, 148, 150, 152, 164, 173, 177, 185, 188, 213, 215, 231, 251, 258, 274], "q = (1, 0, 0)": [102, 108, 110, 111, 136, 153, 156, 160, 179, 187, 190, 191, 208, 225, 227, 244, 249, 272], "q = (1/2, 1/2, 1/2)": [108, 117, 128, 141, 152, 158, 164, 173, 181, 192, 207, 218, 221, 229, 232, 240, 251, 266], "q = (1/2, 1/2, 0)": [114, 122, 124, 140, 150, 150, 163, 179, 188, 195, 205, 212, 218, 227, 231, 241, 252, 266]}, "dispersion_cm-1": {"(ζ, 0, 0)": {"ζ = 0": [0, 0, 0, 129, 132, 137, 148, 166, 173, 179, 195, 203, 204, 222, 236, 255, 256, 275], "ζ = 1/4*": [34, 36, 57, 126, 128, 141, 150, 170, 172, 177, 194, 202, 203, 221, 239, 252, 256, 275], "ζ = 1/2*": [65, 67, 106, 121, 127, 140, 152, 171, 173, 184, 189, 198, 201, 222, 240, 250, 254, 276], "ζ = 3/4*": [90, 91, 114, 123, 134, 149, 152, 163, 176, 183, 192, 198, 201, 224, 233, 247, 251, 273], "ζ = 1": [102, 108, 110, 111, 136, 153, 156, 160, 179, 187, 190, 191, 208, 225, 227, 244, 249, 272]}, "(0, ζ, 0)": {"ζ = 0": [0, 0, 0, 129, 132, 137, 148, 166, 173, 179, 195, 203, 204, 222, 236, 255, 256, 275], "ζ = 1/4*": [66, 84, 104, 126, 132, 149, 152, 180, 184, 194, 196, 205, 217, 225, 228, 247, 255, 269], "ζ = 1/2*": [115, 130, 131, 139, 140, 153, 159, 184, 185, 191, 204, 213, 218, 224, 236, 238, 253, 266], "ζ = 3/4*": [108, 110, 127, 130, 140, 156, 167, 176, 188, 192, 199, 205, 205, 219, 219, 245, 251, 271], "ζ = 1": [102, 108, 110, 111, 136, 153, 156, 160, 179, 187, 190, 191, 208, 225, 227, 244, 249, 272]}, "(0, 0, ζ)": {"ζ = 0": [0, 0, 0, 129, 132, 137, 148, 166, 173, 179, 195, 203, 204, 222, 236, 255, 256, 275], "ζ = 1/8*": [19, 22, 32, 121, 127, 143, 151, 166, 173, 179, 193, 204, 204, 223, 236, 255, 256, 274], "ζ = 1/4*": [38, 43, 62, 108, 117, 147, 155, 162, 175, 178, 192, 203, 204, 224, 237, 255, 256, 273], "ζ = 3/8*": [56, 63, 88, 97, 103, 140, 158, 159, 176, 177, 195, 202, 203, 225, 238, 255, 257, 272], "ζ = 1/2": [68, 76, 82, 92, 110, 127, 159, 160, 176, 178, 199, 200, 202, 226, 238, 256, 257, 272]}}, "density_of_states": {"bin_width_cm-1": 20, "percent_of_modes": [0, 0, 1, 2, 4, 7, 10, 11, 11, 14, 13, 10, 11, 6]}, "mean_frequency_cm-1": 181, "mean_frequency_by_element_cm-1": {"Ta": 155, "As": 194}, "debye_temperature_of_the_mean_frequency_K": 347, "widest_gap_cm-1": 8, "branch_groups": [{"branches": 17, "range_cm-1": [0, 258], "kinetic_energy_percent": {"As": 65, "Ta": 35}}, {"branches": 1, "range_cm-1": [266, 277], "kinetic_energy_percent": {"As": 94}}], "zero_point_energy_meV_per_atom": 33.7, "vibrational_free_energy_meV_per_atom": {"50 K": 33, "100 K": 31, "200 K": 15, "298 K": -12, "600 K": -136, "1000 K": -361}, "vibrational_entropy_J_per_K_mol_atoms": {"50 K": 1.9, "100 K": 8.7, "200 K": 21.5, "298 K": 30.5, "600 K": 47.3, "1000 K": 59.9}, "isochoric_heat_capacity_J_per_K_mol_atoms": {"50 K": 5.1, "100 K": 14.7, "200 K": 21.5, "298 K": 23.3, "600 K": 24.5, "1000 K": 24.8}, "isochoric_specific_heat_at_298_K_J_per_g_K": 0.211, "mean_on_site_force_constant_N_per_m": {"Ta": 283, "As": 177}, "rms_displacement_along_one_axis_at_298_K_Å": {"Ta": 0.052, "As": 0.063}, "rms_displacement_along_one_axis_at_0_K_Å": {"Ta": 0.026, "As": 0.036}, "rms_displacement_by_axis_at_298_K_Å": {"Ta": {"a": 0.052, "b": 0.053, "c": 0.052}, "As": {"a": 0.06, "b": 0.066, "c": 0.061}}}, "measured": ["The measured highest Raman-active phonon that isn't an LO mode is 286 cm⁻¹, by Raman scattering, on a single crystal (Jin et al., arXiv:1703.02708, 2017).", "A measured frequency includes anharmonicity, which a harmonic one leaves out, and a mode that the measurement doesn't see can lie higher.", "Measured: highest zone-centre phonon 286.3 cm⁻¹ (monoclinic, single crystal, 10 K, polarized Raman scattering)."], "structure": {"cell": {"a": 9.365, "b": 3.417, "c": 7.799, "beta": 119.76}, "sites": [["Ta", "4i", 0.1574, 0, 0.1962], ["As", "4i", 0.1399, 0, 0.5279], ["As", "4i", 0.4055, 0, 0.1058]], "relaxed_in": "r²SCAN", "starting_structure": "a calculated one from the Materials Project"}, "ground_state": {"method": "r²SCAN", "program": "dft", "energy_above_hull_meV_per_atom": 0, "magnetic_order": "none"}, "notes_on_the_results": {"notes": ["The zone's boundary is listed only where a wave doubles the cell. The softest mode there has 63% of its kinetic energy on Ta and 37% on As, and moves the atoms mostly along a. As moves furthest.", "It's calculated as a metal, without LO–TO splitting, so if the real crystal has a gap, the top of each band of modes may be too low."]}, "run_times": {"this_property": ["r²SCAN single point (6 atoms, 864 k-points): 54 s on 4 vCPUs (Intel Xeon).", "r²SCAN single point, 91 runs: from 14 s (6 atoms, 864 k-points) to 7.4 min (36 atoms, 144 k-points) on 16 vCPUs, summing to 2.6 h.", "phonopy, phonon spectrum and thermal properties from given force constants (6 atoms): 2 s on 4 vCPUs (AMD EPYC).", "phonopy, phonon density of states from given force constants (6 atoms): 2 s on 4 vCPUs (AMD EPYC).", "phonopy, phonon dispersion from given force constants (6 atoms): 1 s on 4 vCPUs (AMD EPYC).", "Together these used 41 vCPU-hours."]}}